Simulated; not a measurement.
{"formula": "InTaF6", "space_group": "Fm-3m", "property": "infrared spectrum", "method": {"name": "r²SCAN, from the harmonic vibrations at Γ and the Born charges", "program": "dft", "known_error": "In our tests of r²SCAN on 200 measured infrared and Raman lines of 41 crystals, half of the frequencies were within 1.6% and nine in ten within 7%, soft ones worst, but no intensity was compared with a measurement."}, "notes": ["By symmetry, the optical modes are A1g + Eg + T2g, seen in Raman spectra alone; 3T1u, seen in infrared spectra alone; and T1g + T2u, seen in neither.", "Only a few kinds of bond are examined in naming a mode's motion, so it may also stretch others.", "The lines are at their harmonic, transverse frequencies, and a negative one is imaginary. Stability away from Γ wasn't calculated. Intensities are areas, averaged over directions and for a mole of the formula as it's written. A relative one has the largest as 100, and is null where symmetry forbids the line. Only the main shares of the kinetic energy are given.", "The values leave out spin–orbit coupling.", "The remaining notes are on the crystal's structure and ground state.", "The gap of a halide in r²SCAN is typically 25 to 35% too narrow, by our tests.", "With spin–orbit coupling a gap in r²SCAN is usually too narrow, so it needn't be nearer the real one than the gap without."], "caution": "Some of these results are doubtful; see the notes after them.", "values": {"infrared_active_lines": 3, "strongest_line_cm-1": 540, "its_intensity_km_per_mol": 2547, "total_intensity_km_per_mol": 2861, "highest_polar_longitudinal_frequency_cm-1": 631, "lines": [{"frequency_cm-1": -14, "symmetry": "T1g", "relative_intensity": null, "raman_active": false, "kinetic_energy": "F 100%", "motion": "turns TaF₆ groups"}, {"frequency_cm-1": 51, "symmetry": "T1u", "relative_intensity": 8, "raman_active": false, "kinetic_energy": "In 71%, F 16%"}, {"frequency_cm-1": 113, "symmetry": "T2u", "relative_intensity": null, "raman_active": false, "kinetic_energy": "F 100%", "motion": "bends TaF₆ groups"}, {"frequency_cm-1": 207, "symmetry": "T1u", "relative_intensity": 5, "raman_active": false, "kinetic_energy": "F 74%, Ta 26%", "motion": "bends TaF₆ groups"}, {"frequency_cm-1": 262, "symmetry": "T2g", "relative_intensity": null, "raman_active": true, "kinetic_energy": "F 100%", "motion": "bends TaF₆ groups"}, {"frequency_cm-1": 540, "symmetry": "T1u", "relative_intensity": 100, "raman_active": false, "kinetic_energy": "F 82%, Ta 18%", "motion": "stretches Ta–F antisymmetrically"}, {"frequency_cm-1": 567, "symmetry": "Eg", "relative_intensity": null, "raman_active": true, "kinetic_energy": "F 100%", "motion": "stretches Ta–F antisymmetrically"}, {"frequency_cm-1": 686, "symmetry": "A1g", "relative_intensity": null, "raman_active": true, "kinetic_energy": "F 100%", "motion": "stretches Ta–F symmetrically"}]}, "structure": {"cell": {"a": 9.369}, "sites": [["In", "4a", 0, 0, 0], ["Ta", "4b", 0.5, 0.5, 0.5], ["F", "24e", 0.2964, 0, 0]], "relaxed_in": "r²SCAN", "starting_structure": "a calculated one, made by putting other elements into a structure from the Materials Project or the Crystallography Open Database and relaxing it with the learned potential PET-OMat"}, "ground_state": {"method": "r²SCAN", "program": "dft", "energy_above_hull_meV_per_atom": 27, "magnetic_order": "none"}, "notes_on_the_results": {"notes": ["The Born charges, as means over directions and each element's atoms, are 1.80 for In, 5.43 for Ta and −1.20 for F. A line's dipole needn't follow from the mean Born charges, since their principal values run from −2.65 to −0.48 for F. A flat surface's strongest phonon polariton, at which the permittivity is −1, lies at 602 cm⁻¹.", "The lowest vibration at Γ, at 14i cm⁻¹, is too near zero to tell whether the crystal would distort.", "The remaining notes are on the crystal's structure and ground state.", "The crystal lies 27 meV per atom above another structure of this formula, one built by analogy with a form of InTaCl₆, in space group P1."]}, "run_times": {"this_property": ["r²SCAN DFPT Γ-point phonons, permittivity and Born charges with their ground state (8 atoms, 4×4×4 k-mesh, further k-points of its own for the field's response): 52 s on 4 vCPUs (Intel Xeon)."]}}